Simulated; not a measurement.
{"material": "amorphous Zr₅₃Ba₄₇ oxynitride with 30% N", "nominal_atomic_percent": {"Ba": 20.17, "N": 17.13, "O": 39.96, "Zr": 22.74}, "how_its_cells_were_made": "The learned potential PET-MAD-S 1.6 cooled 6 melts of about 102 atoms (starting temperature 4100 to 4400 K) at 90 to 98 K/ps, with its pressure corrected to DFT's, to 45% of their starting temperature, and then to 300 K in a few ps. VASP, in r²SCAN+rVV10 without spin, then relaxed each glass's atoms and volume at 0 K. Springs kept the hot anions from pairing. So fast a quench leaves more disorder than a real glass has, and the composition may really crystallise or unmix.", "cell": "Number 6 of 6. One cell's values scatter about the glass's.", "atoms_in_the_cell": {"Ba": 21, "N": 18, "O": 40, "Zr": 23}, "structure": {"method": "A learned potential's quench, last relaxed in r²SCAN+rVV10 by our DFT code.", "cubic_cell_side_angstrom": 12.281, "positions_angstrom": {"Ba": [[10.77, 4.58, 0.57], [5.04, 2.8, 9.11], [4.23, 11.4, 6.26], [3.41, 6.89, 11.38], [1.66, 2.2, 7.51], [0.66, 2.12, 2.85], [4.74, 2.53, 4.88], [10.03, 11.52, 2.78], [0.5, 4.47, 10.02], [12.25, 9.85, 12.04], [12.0, 8.72, 3.91], [2.08, 6.09, 2.58], [0.57, 8.66, 7.88], [6.39, 5.48, 2.03], [12.19, 5.41, 6.38], [7.91, 1.69, 11.78], [8.87, 10.43, 9.84], [6.02, 8.6, 8.12], [2.71, 10.95, 2.03], [7.05, 5.66, 10.5], [8.92, 8.2, 1.28]], "N": [[3.86, 9.58, 11.96], [11.3, 3.14, 7.4], [8.42, 2.37, 6.4], [6.22, 4.68, 4.94], [10.79, 11.98, 10.86], [9.55, 5.44, 5.55], [8.48, 7.59, 9.29], [1.88, 10.09, 5.64], [6.86, 0.77, 9.48], [10.19, 3.06, 10.64], [8.47, 9.71, 4.49], [10.57, 2.44, 4.19], [4.38, 1.67, 1.79], [9.7, 0.88, 8.13], [6.94, 7.56, 3.59], [8.86, 4.18, 2.47], [7.41, 6.97, 6.39], [0.52, 1.48, 9.87]], "O": [[1.95, 11.61, 11.83], [10.08, 8.26, 6.3], [10.75, 10.36, 8.01], [4.02, 6.72, 3.9], [2.13, 8.49, 9.93], [5.05, 9.15, 5.14], [3.71, 3.81, 7.02], [2.27, 0.91, 5.28], [4.31, 10.56, 8.9], [7.79, 10.95, 7.2], [8.36, 4.69, 8.2], [5.97, 7.38, 12.26], [0.47, 11.79, 3.28], [6.73, 10.02, 1.73], [1.04, 10.88, 9.19], [10.68, 11.58, 5.29], [6.46, 9.94, 10.47], [3.89, 4.92, 1.19], [1.67, 5.66, 8.21], [5.94, 12.01, 12.2], [12.27, 4.74, 3.27], [3.03, 3.12, 11.08], [7.55, 0.97, 2.35], [3.77, 0.65, 10.06], [10.25, 1.74, 1.2], [9.12, 6.15, 11.9], [10.06, 6.91, 3.26], [11.0, 6.4, 8.63], [0.75, 2.05, 0.31], [12.28, 0.49, 6.93], [11.99, 6.36, 11.47], [4.18, 7.19, 6.61], [2.19, 8.65, 3.01], [10.2, 8.84, 11.27], [5.69, 1.19, 6.83], [1.44, 7.17, 5.35], [5.17, 11.41, 3.5], [4.64, 5.76, 9.31], [6.04, 3.45, 11.78], [10.94, 9.56, 1.82]], "Zr": [[8.68, 7.53, 4.76], [9.71, 2.96, 8.61], [7.55, 0.7, 7.51], [11.66, 12.09, 8.92], [9.52, 10.3, 6.32], [5.79, 0.19, 1.91], [7.89, 4.37, 6.12], [11.29, 1.51, 11.52], [2.04, 1.23, 11.14], [2.97, 8.34, 4.87], [4.28, 3.18, 0.39], [9.12, 2.27, 2.8], [5.48, 11.8, 10.21], [9.15, 6.73, 7.68], [10.31, 4.9, 3.75], [0.83, 11.78, 5.27], [3.54, 5.65, 7.69], [2.76, 10.3, 10.23], [6.53, 9.61, 3.76], [10.27, 7.07, 10.54], [5.7, 6.66, 5.12], [5.78, 9.35, 12.26], [10.51, 1.61, 6.18]]}}, "density": {"method": "The volume that VASP's r²SCAN+rVV10 gave after the learned potential's quench.", "known_error": "It was 4% from the measured density (root mean square) in 45 oxide glasses and dense films.", "g_per_cm3": 5.27}, "thermal_conductivity": {"method": "Calculated by the harmonic theory of Allen and Feldman, in r²SCAN+rVV10 without spin, by our plane-wave PAW DFT code. That relaxed the cell's atoms again at its volume, to 0.003 eV/Å, and found its force constants by perturbation theory, at 500 eV and Γ. They were interpolated to 4×4×4 wavevectors, with the long-ranged forces of the Born charges. A mode's diffusivity sums its couplings to the others by the heat flux, and we gave that sum's delta function a Gaussian's standard deviation of 0.83 meV, which is four spacings of the lower half of the modes. The modes have Bose–Einstein statistics, and the structure is frozen at every temperature. Anharmonicity, the long free paths of sound waves, any electrons' heat and a film's interfaces are left out.", "known_error": "It usually reads low, and it failed its check on films. For about 55 bulk oxide glasses at room temperature, it gave a median 0.8 of the measured value, and 0.65 to 1.1 for eight in ten. About a quarter of those were measured as diffusivities, which we multiplied by our own heat capacities. For 19 oxide and nitride films the median was 0.8 too, but that range was 0.5 to 1.6, and it predicted the changes between one laboratory's films no better than assuming none. In–Zn and In–Ga–Zn oxides read 0.45 to 0.75, and no oxide of Hf or Zr could be checked. Other temperatures are nearly unchecked, and the cold values can be much lower still, as Si₃N₄'s was at 100 K.", "cautions": ["Some of these results are doubtful; see the notes after them."], "at_300_k_w_per_m_k": 0.575, "along_x_y_and_z_at_300_k_w_per_m_k": [0.579, 0.605, 0.54], "by_temperature_w_per_m_k": {"100 K": 0.342, "150 K": 0.434, "200 K": 0.498, "250 K": 0.543, "300 K": 0.575, "400 K": 0.613, "500 K": 0.634, "600 K": 0.647}, "notes_on_the_results": {"cautions": ["In this cell, some interpolated modes away from Γ are imaginary, and are left out."]}}, "dielectric_response": {"method": "Perturbation theory in r²SCAN+rVV10 by our DFT code, on a shifted 2×2×2 mesh, with the ions' part from the harmonic modes at Γ. One soft mode can dominate that part in a cell.", "known_error": "These weren't themselves checked against measurements. In 356 oxide cells both constants were a median 2% above those of a method in VASP, whose static constant erred by about 25% against measured oxides. That one was 1.6 to 1.8 times too high for five of nine films with much La or Zr, and only 0.4 to 0.6 of the four highest measured constants, those of Nb₂O₅, SrTa₂O₆, LaLuO₃ and a bismuth borate.", "electronic_dielectric_constant": 4.54, "static_dielectric_constant": 20.2, "mean_born_charges_e": {"Ba": 2.76, "N": -2.98, "O": -2.52, "Zr": 4.2}}, "run_times": ["r²SCAN+rVV10 relaxation, perturbation theory with a field and Allen–Feldman sums in our DFT code (102 atoms): 764 s on 16 vCPUs (AMD EPYC)."]}